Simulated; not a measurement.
{"formula": "Ba3Bi2MnO9", "space_group": "P-3m1", "property": "magnetic ground state among collinear orders", "method": {"name": "r²SCAN+U (U = 1.7 eV on Mn)", "program": "dft", "known_error": "On oxides and halides with a U in our tests, it told rightly whether a magnet has a net moment or is an antiferromagnet in 158 of 184, missed measured ordered moments by 0.3 μB on average, and gave an order to 10 of 11 that really have none. Its competing phases and elements may have used any of our builds. Put on one zero, their energies agreed within 0.13 meV per atom in nine of ten, but about one magnetic run in fifty ended in another state."}, "notes": ["The moments are spins alone, and a site's is that within a sphere whose radius is about 0.4 of its atom's shortest bond.", "A label such as O2 counts that element's sites, in the structure's order.", "The values with spin–orbit coupling rest on a further run, with no atom moved and the spins started along c. All the others leave it out."], "caution": "Some of these results are doubtful; see the notes after them.", "structure": {"cell": {"a": 5.937, "c": 7.298}, "sites": [["Ba", "1a", 0, 0, 0], ["Ba", "2d", "1/3", "2/3", 0.3386], ["Bi", "2d", "1/3", "2/3", 0.8199], ["Mn", "1b", 0, 0, 0.5], ["O", "3e", 0.5, 0, 0], ["O", "6i", 0.1585, 0.8415, 0.6577]], "relaxed_in": "r²SCAN+U (U = 1.7 eV on Mn)", "starting_structure": "a calculated one from the Open Quantum Materials Database"}, "values": {"magnetic_order": "antiferromagnetic", "kind_of_order_is_decided_in_this_method": true, "net_moment_μB_per_formula_unit": 0.0, "site_moments_μB": {"Mn": [3.26, -3.26], "O2": [0.05, -0.05]}, "with_spin_orbit": {"sizes_of_spin_moments_μB": {"Mn": 3.27}}, "without_it_on_the_same_k_points": {"sizes_of_spin_moments_μB": {"Mn": 3.26}}, "list_of_orders": [{"order": "spins opposed in 2/3 of the Mn–Mn pairs at 5.93 Å and half at 7.30 Å", "energy_meV_per_magnetic_atom": -39}, {"order": "the ground state's order (spins opposed in 2/3 of the Mn–Mn pairs at 5.93 Å and all at 7.30 Å)", "energy_meV_per_magnetic_atom": -37}, {"order": "spins opposed in 2/3 of the Mn–Mn pairs at 5.93 Å and none at 7.30 Å", "energy_meV_per_magnetic_atom": -35}, {"order": "parallel spins", "energy_meV_per_magnetic_atom": 0}]}, "ground_state": {"method": "r²SCAN+U", "program": "dft", "energy_above_hull_meV_per_atom": 41}, "notes_on_the_results": {"notes": ["By their coarse meshes of k-points, the list's energies can be several meV off.", "The crystal's relaxation began in space group P-3c1 with 30 atoms in the primitive cell, and ended within 0.03 Å of the higher symmetry of space group P-3m1.", "Spins are opposed in 2/3 of the Mn–Mn pairs at 5.94 Å and in all at 7.30 Å. The spins form alternating (011) layers, 4.2 Å apart.", "This is the lowest state found from six collinear starts. The list's distances and energies, per Mn, are from rougher runs with fewer k-points, on the structure relaxed from parallel spins. With the two compared states relaxed and with the full k-points, this state lies 54 meV per Mn below parallel spins. The order that is lowest in the list ends 4.5 meV per Mn above this one. The list leaves out further states, from +24 up.", "By our own fit to the orders' energies, the Mn–Mn pairs at 5.93 Å favour opposed spins, yet this order has 1/3 of them parallel. So a non-collinear order, which this search leaves out, may be lower on the undistorted crystal, although this order's distortion can make up for that.", "In its magnetic order, a distortion strains the crystal by up to 0.3% and shifts atoms by up to 0.03 Å, which is averaged out in the structure that is given. Before that averaging, Mn has 6 O (4 at 1.98 and 2 at 2.02 Å).", "The electrons with a U may settle in several states, and this is the lowest that a search found in this cell.", "The crystal comes out as a metal with its U, which suits insulators: a U favours moments, and an order of charges or orbitals that would open a gap can be missed."]}}